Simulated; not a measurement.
{"formula": "V3MnIr6", "space_group": "P2_1/m", "property": "Bader charges", "method": {"name": "r²SCAN, with Bader's analysis of the density", "program": "our DFT code", "known_error": "In our tests on over 100 crystals, our DFT code's and VASP's mean charges of an element differed by 0.01 e in the median, and by about 0.3 e at most, in perchlorates, where our DFT code's match a calculation with all the electrons."}, "notes": ["Sites are numbered by element in the order of the structure's list, and are given only where an element's atoms differ by 0.05 e or more.", "A Bader charge is not an oxidation state: in a salt it's usually smaller, and in an alloy it also counts how the atoms share the space.", "Our own script averages the atoms' charges, and gives any maximum of the density on a bond between two like atoms of a non-metal or metalloid to those atoms.", "Electrons between the atoms, as in an electride, count as an atom's unless the density has a maximum there.", "The values leave out spin–orbit coupling.", "The remaining notes are on the crystal's structure and ground state.", "r²SCAN can give a metal moments that are too large, or that the real one lacks, and can choose the wrong order."], "values": {"mean_charges_e": {"V": 1.29, "Mn": 0.8, "Ir": -0.78}, "charges_of_unlike_sites_e": {"V1": 1.25, "V2": 1.33, "V3": 1.28, "Ir1": -0.92, "Ir2": -0.95, "Ir3": -0.44, "Ir4": -0.78, "Ir5": -0.61, "Ir6": -0.95}, "mean_basin_volumes_Å3": {"V": 8.8, "Mn": 9.8, "Ir": 16.9}}, "structure": {"cell": {"a": 7.211, "b": 4.314, "c": 9.443, "beta": 110.48}, "sites": [["V", "2e", 0.0928, 0.25, 0.2271], ["V", "2e", 0.3008, 0.25, 0.0274], ["V", "2e", 0.6823, 0.25, 0.6318], ["Mn", "2e", 0.8953, 0.25, 0.4325], ["Ir", "2e", 0.0889, 0.25, 0.728], ["Ir", "2e", 0.2926, 0.25, 0.5264], ["Ir", "2e", 0.4966, 0.25, 0.8323], ["Ir", "2e", 0.4956, 0.25, 0.3282], ["Ir", "2e", 0.7014, 0.25, 0.1325], ["Ir", "2e", 0.8902, 0.25, 0.929]], "relaxed_in": "r²SCAN", "starting_structure": "a calculated one from the Alexandria database"}, "ground_state": {"method": "r²SCAN", "program": "our DFT code", "energy_above_hull_meV_per_atom": 46, "magnetic_order": "antiferromagnetic"}, "run_times": {"this_property": ["Our DFT code, r²SCAN single point with Bader charges (40 atoms, 168 k-points, spin-polarised): 6.1 min on 16 vCPUs (Intel Xeon)."]}}